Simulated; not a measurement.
{"formula": "Zn2SnO4", "space_group": "P4_122", "property": "core-level shift in X-ray photoemission", "of": {"line": "Zn 2p", "reference": "zinc, in space group 194"}, "method": {"name": "r²SCAN without spin–orbit coupling, with a core electron taken out of one atom in a supercell of 56 atoms, and the valence electrons relaxed (ΔSCF). Our own script subtracts the reference crystal's result", "program": "VASP 6.6.1, with our DFT code and pydefect 0.10.1 for a charged supercell's images", "known_error": "In our tests on 16 lines of oxides with a gap, 11 shifts were 0.4 to 1.5 eV above the measured ones, by 1.1 on average, and the others, which were Ti's and those of the narrow-gap Bi₂O₂Se, were up to 0.8 below them."}, "notes": ["The hole leaves the supercell charged. The screening part includes a correction of +0.58 eV for its periodic images, with the electrons' permittivity of 4.1 that our DFT code gives in r²SCAN.", "Counted from the valence band's top, as the known error's measurements of such crystals are too, a shift tells as much of that top as of the atom's charge. Counted from the Fermi level, as most spectra are, the line would lie higher by up to that top's real distance from the conduction band. The top is r²SCAN's, whose error differs between kinds of state, so a small shift between two crystals with unlike tops may be the functional's.", "The sites of Zn are numbered as the structure lists them, and a value without a site is the mean over its atoms.", "A positive shift is a higher binding energy than the reference's. The initial-state part is from the level's depth in the ground state, and the screening part is positive where the hole is screened less well than in the reference. Satellites, vibrations and surfaces are left out.", "The level's depth is from the crystal's own cell, and the screening part from two runs of the supercell with the same settings, with the hole and without. There the hole's atom is a species of its own, and the others may have softer PAW files.", "The reference was calculated at its measured structure.", "The remaining notes are on the crystal's structure and ground state.", "The gap of an oxide of Zn, Cd, In or tetravalent Sn in r²SCAN is often half the real one."], "structure": {"cell": {"a": 6.133, "c": 8.615}, "sites": [["Zn", "4a", 0, 0.2249, 0], ["Zn", "4c", 0.2538, 0.2538, 0.375], ["Sn", "4b", 0.5, 0.234, 0], ["O", "8d", 0.0102, 0.2554, 0.7561], ["O", "8d", 0.2574, 0.4776, 0.9901]], "relaxed_in": "r²SCAN", "starting_structure": "a calculated one from the Alexandria database"}, "values": {"binding_energy_from_the_valence_band_top_eV": 1019.63, "binding_energy_shift_eV": -2.17, "initial_state_part_eV": -4.37, "screening_part_eV": 2.19, "binding_energy_from_the_valence_band_top_by_site_eV": {"Zn1": 1019.48, "Zn2": 1019.77}, "binding_energy_shift_by_site_eV": {"Zn1": -2.32, "Zn2": -2.03}, "initial_state_part_by_site_eV": {"Zn1": -4.56, "Zn2": -4.18}, "screening_part_by_site_eV": {"Zn1": 2.24, "Zn2": 2.14}, "counted_from": "the valence band's top", "reference_counted_from": "the Fermi level"}, "ground_state": {"method": "r²SCAN", "program": "our DFT code", "energy_above_hull_meV_per_atom": 8, "magnetic_order": "none"}, "run_times": {"this_property": ["Our DFT code, r²SCAN DFPT permittivity and Born charges with their ground state (28 atoms, 64 k-points, 64-point k-mesh for the density and further k-points of its own for the field's response): 70 s on 16 vCPUs (AMD EPYC).", "pydefect, image-charge correction: 3 s on 4 vCPUs (AMD EPYC).", "Its runs, timed or not, include those on its reference."]}}